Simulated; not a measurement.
{"formula": "Co5NiGa6", "space_group": "Cmmm", "property": "plasma frequency and Fermi velocity", "method": {"name": "r²SCAN", "program": "The DFT code and BoltzTraP2 26.3.1", "known_error": "In our tests on 28 metals, its plasma frequencies missed the measured ones by 13% in the median and were mostly too high, most of all in the magnets Fe and FeSn, at 1.7 and 2.6 times the measured."}, "notes": ["BoltzTraP2 interpolated the bands from 261 irreducible k-points. The sums over the Fermi surface are at 300 K, without spin–orbit coupling. The plasma frequency is Drude's, unscreened. All electrons are taken to have one mean free path λ, which isn't calculated. Correlations that make electrons heavier are left out.", "These are the figures of the magnetic order that is given, and can change much with that order.", "The remaining notes are on the crystal's structure and ground state.", "r²SCAN puts the magnetic metals Cr, Fe and Co too low in energy beside many of their compounds, so one that has been made can seem unstable, most of all where that element is among its competing phases.", "r²SCAN can give a metal moments that are too large, or that the real one lacks, and can choose the wrong order."], "structure": {"cell": {"a": 4.085, "b": 12.262, "c": 5.638}, "sites": [["Co", "2a", 0, 0, 0], ["Co", "4i", 0, 0.3338, 0], ["Co", "4j", 0, 0.3359, 0.5], ["Ni", "2d", 0, 0, 0.5], ["Ga", "4l", 0, 0.5, 0.246], ["Ga", "8n", 0, 0.168, 0.2479]], "relaxed_in": "r²SCAN", "starting_structure": "a calculated one from the Alexandria database"}, "values": {"plasma_frequency_eV": 4.54, "rms_fermi_velocity_1e5_m_per_s": 6.2, "resistivity_times_mean_free_path_1e-16_ohm_m2": 15.5, "lowest_plasma_frequency_eV": 2.99, "highest_plasma_frequency_eV": 5.35, "resistivity_times_mean_free_path_along_best_axis_1e-16_ohm_m2": 10.8, "resistivity_times_mean_free_path_along_worst_axis_1e-16_ohm_m2": 35.4, "spin_polarisation_of_current_percent": 11}, "ground_state": {"method": "r²SCAN", "program": "dft", "energy_above_hull_meV_per_atom": 9, "magnetic_order": "ferrimagnetic"}, "notes_on_the_results": {"notes": ["The plasma frequency is 5.35 eV along a, 4.93 along b and 2.99 along c, with a root mean square of 4.54.", "The resistivity times λ is 10.8 × 10⁻¹⁶ Ω m² along a, 13.7 along b and 35.4 along c, with a harmonic mean of 15.5.", "The mean plasma frequency is 3.04 eV for the spin of the positive moments and 3.38 eV for the spin of the negative moments, which add in squares. In these sums the two spins have 0.13 and 0.12 states per eV and atom, with root-mean-square velocities of 5.76 and 6.65 × 10⁵ m/s. With one relaxation time, the current's spin polarisation is 11%, in favour of the spin of the negative moments."]}, "run_times": {"this_property": ["r²SCAN single point with band energies, 3 runs (12 atoms, 576 k-points, spin-polarised): from 20 s (bands at 102 k-points) to 40 s (bands at 320 k-points) on 16 vCPUs (AMD EPYC), summing to 90 s.", "BoltzTraP2, band interpolation and Boltzmann transport, 2 runs (12 atoms, 13 bands): 9 s (102 irreducible k-points) and 9 s (261 irreducible k-points) on 4 vCPUs (AMD EPYC).", "Together these used 25 vCPU-minutes."]}}